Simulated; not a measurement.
{"formula": "Ca2FeO3Cl", "space_group": "P4/nmm", "property": "band gap", "method": {"name": "HSE06, without phonons or spin–orbit coupling", "program": "dft", "known_error": "In our tests on 44 magnetic insulators of 3d metals, HSE06 missed the measured gap, mostly an edge of absorption, by 0.7 eV on average, and was usually too wide."}, "notes": ["Whether the gap is direct is judged in the zone of the magnetic cell, which is twice as large as the crystal's primitive cell and folds its bands.", "Excitations within a partly filled d shell can absorb light far below this gap.", "The remaining notes are on the crystal's structure and ground state.", "r²SCAN+U can choose the wrong magnetic order, or give one to a crystal that really has none."], "values": {"band_gap_eV": 3.88, "gap_type": "indirect, but nearly direct", "least_direct_gap_eV": 3.9, "sizes_of_the_largest_moments_within_atomic_spheres_μB": {"Fe": 3.82, "O": 0.18}}, "measured": ["The measured optical gap is 2.19 eV, from a direct-gap Tauc fit, at an unstated temperature, by optical absorption, taken here to be of the form with space group P4/nmm (May et al., Physical Review Materials, 2025).", "A measured optical gap includes the effect of vibrations, which usually narrow it, by as much as 1 eV in the widest gaps. The exciton's binding lowers it too, and only some calculations include that. It can lie above a calculated one where the gap is indirect or forbidden, or where it is read from a Tauc plot, which depends on the kind of transition that is assumed.", "Measured: ordered moment 3.89 μB (for Fe, 4 K, neutron powder diffraction).", "Measured: ordered moment 3.89 μB (for Fe, at 4 K, by neutron diffraction, on a powder)."], "structure": {"origin_choice": 2, "cell": {"a": 3.831, "c": 13.763}, "sites": [["Ca", "2c", 0.25, 0.25, 0.0934], ["Ca", "2c", 0.25, 0.25, 0.3376], ["Fe", "2c", 0.25, 0.25, 0.7945], ["O", "2c", 0.25, 0.25, 0.932], ["O", "4f", 0.75, 0.25, 0.2302], ["Cl", "2c", 0.25, 0.25, 0.5791]], "relaxed_in": "r²SCAN+U (U = 2.5 eV on Fe)", "starting_structure": "a measured one from the Crystallography Open Database"}, "ground_state": {"method": "r²SCAN+U", "program": "dft", "energy_above_hull_meV_per_atom": 6, "band_gap_eV": 2.82, "magnetic_order": "antiferromagnetic"}, "run_times": {"this_property": ["HSE06 single point with band energies (28 atoms, 16 k-points, bands at 4 k-points, spin-polarised): 58 s on 16 vCPUs (AMD EPYC)."]}}